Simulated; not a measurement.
{"formula": "HfSiO4", "space_group": "I4_1/amd", "property": "point defect", "of": {"defect": "interstitial P"}, "method": {"name": "DD-RSH-CAM supercell at one k-point, with the atoms relaxed from where r²SCAN left them after a search in PBEsol, and corrected for its size, with r²SCAN's changes of energy in a larger supercell of 252 atoms", "program": "VASP 6.6.1, with our DFT code for the band gap and the permittivities, and pydefect 0.10.1 for the correction", "known_error": "This sort of defect wasn't checked systematically, but donors' levels deeper than 0.1 eV were 0.4 eV from measured ones on average, and anion vacancies' 0.2 eV; those tests had no larger supercell and no relaxation in the hybrid. This method failed a later check on impurities of many sorts, though it would have passed without the cases in Ge. It missed 6 of 24 measured levels, and we allowed at most a fifth. With each missed one put at a band edge, it was off by 19% of the gap on average, and a guess of mid-gap by 28%. That leaves out 82 more, which it hadn't settled or hadn't been run for. Of the 17 in hosts other than Ge it missed 3, and was off by 14%, against that guess's 25%."}, "notes": ["The remaining notes are on the crystal's structure and ground state.", "The gap in r²SCAN is typically 20 to 30% too narrow, by our tests."], "caution": "Some of these results are doubtful; see the notes after them.", "structure": {"origin_choice": 2, "cell": {"a": 6.582, "c": 5.971}, "sites": [["Hf", "4a", 0, 0.75, 0.125], ["Si", "4b", 0, 0.25, 0.375], ["O", "16h", 0, 0.0654, 0.1949]], "relaxed_in": "r²SCAN", "starting_structure": "a measured one from the Crystallography Open Database"}, "values": {"host_band_gap_eV": 8.92}, "ground_state": {"method": "r²SCAN", "program": "our DFT code", "energy_above_hull_meV_per_atom": 0, "magnetic_order": "none"}, "notes_on_the_results": {"notes": ["Charges from +5 to −3 were calculated, in a supercell of 96 atoms whose images lie 11.1 Å apart. There, at one mean-value k-point, away from Γ, VASP relaxed 41 defect structures with PBEsol, and then, with r²SCAN, the best at each charge that the defect held. A relaxation stops, often at its first step in the second functional, once it is predicted to gain under 4 meV more in the first or 8 meV in the second, and that gain is counted. One that runs out of steps may have up to 50 meV left. The size correction (after Kumagai and Oba) uses a static permittivity of 11.6.", "VASP then relaxed the perfect cell and nine of the defect's structures in DD-RSH-CAM, on the same lattice. The perfect cell's atoms moved by up to 0.01 Å, which gained 0.12 eV, and the defect's structures were given the same moves beforehand. The valence-band top is the perfect cell's highest level, moved by r²SCAN's step from its k-point to the true top. The gap of 8.92 eV is DD-RSH-CAM's by our DFT code on r²SCAN's structure, less the 0.03 eV by which relaxing narrowed it at the cell's k-point. These values leave out spin–orbit coupling, which hardly changes the ground state's gap. DD-RSH-CAM's share of exact exchange falls from 100% at short range to 27% at long range, which is the inverse of the crystal's electronic permittivity, and is half way between at 0.3 Å. Where a band edge is made of d levels whose shell isn't full, DD-RSH-CAM's gap can be far too wide: by 1 to 3 eV in the monoxides from MnO to NiO (Liu et al., 2020, J. Phys.: Condens. Matter 32, 015502). In our tests it is 0.7 eV too wide in TiO₂, whose shell is empty, and in LiCoO₂, whose cobalt has no moment, it is 6.5 eV where HSE06 gives 4.2.", "With r²SCAN, VASP also relaxed the states that are stable or nearly so in a larger supercell, of 252 atoms whose images lie 14.5 Å apart, and corrected them likewise. That changed their energies by +0.43 eV at +5, +0.21 eV at +4, +0.21 eV at +3, −0.06 eV at +2, −0.33 eV at +1, −0.08 eV at 0, −0.05 eV at −1, +0.05 eV at −2 and −0.06 eV at −3. DD-RSH-CAM wasn't run in that cell, and its energies at those charges are given the same changes. A still larger cell might move a level by up to as much again, either way.", "As the Fermi level rises through the gap, the defect's charge goes from +5 to +3, then +1, then −1, then −3. (+5/+3) lies 4.05 eV above the valence-band top and 4.87 eV below the conduction-band bottom. It takes more than one electron at once (negative U), and there the charge +4 lies 0.64 eV higher. (+3/+1) lies 4.96 eV above the valence-band top and 3.95 eV below the conduction-band bottom. It takes more than one electron at once (negative U), and there the charge +2 lies 1.12 eV higher. (+1/−1) lies 5.39 eV above the valence-band top and 3.52 eV below the conduction-band bottom. It takes more than one electron at once (negative U), and there the charge 0 lies 0.31 eV higher. (−1/−3) lies 6.42 eV above the valence-band top and 2.50 eV below the conduction-band bottom. It takes more than one electron at once (negative U), and there the charge −2 lies 0.66 eV higher.", "Counting from the valence-band top, the study from r²SCAN's energies, in HSE06's gap of 7.2 eV, has (+5/+3) at 2.70 eV; (+3/+1) at 3.80 eV; (+1/−1) at 4.01 eV; (−1/−3) at 5.17 eV. That puts (+5/+3) 4.55 eV, (+3/+1) 3.45 eV, (+1/−1) 3.24 eV and (−1/−3) 2.08 eV below HSE06's conduction-band bottom.", "At a charge of −3, it has 2 Si at 2.12 to 2.39 Å, 3 Hf at 2.48 to 2.99 Å and 2 O at 2.58 Å, and one O atom has moved 1.4 Å away from it. At a charge of −1, it has 2 O at 1.83 to 2.14 Å and 1 Si at 2.06 Å, and one O atom has moved 0.8 Å away from it. At a charge of +1, it has 2 O at 1.69 Å. At a charge of +3, it has 3 O at 1.55 to 1.66 Å, and one Si atom has moved 2.2 Å away from it. At a charge of +5, it has 4 O at 1.48 to 1.60 Å, and one Si atom has moved 2.2 Å away from it.", "The defect's own relaxation in DD-RSH-CAM gained 0.11 eV at +5, 0.09 eV at +4, 0.08 eV at +3, 0.12 eV at +2, 0.62 eV at +1, 0.14 eV at 0, 0.10 eV at −1, 0.05 eV at −2 and 0.11 eV at −3.", "The following capture's numbers are only for information, and aren't settled, since one of its two states isn't counted as stable. At a charge of −1 the defect can capture a hole from the valence-band top, which frees 5.08 eV. The atoms then move, by 4.2 amu^½ Å in mass-weighted distance, and give 1.39 eV to phonons, so the emission peaks at 3.70 eV. Of that relaxation, 0.36 eV is the correction for the cell's size, mostly for the ions' polarisation beyond it. The motion and its forces are only those within the cell. By the forces that set off that motion, the phonons' mean energy is 64 meV, and so the Huang–Rhys factor is 22. That makes the band 0.70 eV wide at half its height in the cold, and 0.76 eV at 300 K. The two states' parabolas cross 2.5 eV up, which is the classical barrier to capture without light. Any error in DD-RSH-CAM's gap passes into these energies. This capture is at the level (0/−1), 5.08 eV above the valence-band top and 3.83 eV below the conduction-band bottom. That isn't among the levels above, since the state at a charge of 0 misses being stable by 0.31 eV where it comes nearest. In that state, with one unpaired electron and 51% of the atoms' spin on one P, it has 1 O at 1.67 Å, and one O atom has moved 0.7 Å away from it.", "At a charge of +5 the correction for the cell's size is 4.0 eV. It takes the charge as a point, and hasn't been tested here at so high a charge, so what rests on that state is less sure than usual.", "Each charge's spin was chosen at a k-point that splits degenerate levels, and in PBEsol unless another came close there, so a higher one may be the true one. Only its likeliest places were calculated, so a lower one may have been missed. At a charge of +3 and +5 it has pushed one Si so far that it may have taken that atom's site, and left that atom as the interstitial. The two may then cost less apart. Only the nearest neighbours are listed, so longer bonds may be left out.", "The functionals r²SCAN, HSE06 and DD-RSH-CAM agree that this defect can turn positive (a donor level) or negative (an acceptor level), and that it is stable at a charge of +5, +3, +1, −1 and −3. A level counts here however deep it is, and needn't dope the crystal. Further charges may be stable in r²SCAN. Of the levels that can be compared, (+5/+3) differs most: r²SCAN, HSE06 and DD-RSH-CAM put it 37%, 38% and 45% of the way up their gaps, and differ by 8% of the gap. These results aren't independent: each hybrid starts from r²SCAN's structures and spins and tries no other charge, and r²SCAN takes HSE06's band edges.", "Across a series of dopants between the atoms in this crystal, r²SCAN, HSE06 and DD-RSH-CAM agree on the trend of the levels that all three give as values. Among 6 dopants, 15 pairs of those levels have the same charges and lie at least 5% of the gap apart in some functional, and all three put 15 of these pairs in the same order. That leaves out any level that one of them doesn't settle, on which they may agree less. On whether a dopant can turn positive, negative, both or neither anywhere in the gap, they agree for 5 of the 5 whose stable charges all three give."]}, "run_times": {"this_property": ["Our DFT code, r²SCAN DFPT permittivity and Born charges with their ground state (12 atoms, 4×4×4 k-mesh, further k-points of its own for the field's response): 7 s on 4 vCPUs (AMD EPYC 9R45).", "Our DFT code, RPA@r²SCAN dielectric matrix at one q-point with its ground state (12 atoms, 4 k-points, 1,161 empty bands, 150 eV screening cutoff): 13 s on 16 vCPUs (AMD EPYC).", "Our DFT code, DD-RSH-CAM single point (12 atoms, 45 k-points): 21 s on 16 vCPUs (AMD EPYC).", "Our DFT code, DD-RSH-CAM's screened stand-in single point with band energies (12 atoms, 45 k-points, bands at 6 k-points): 49 s on 16 vCPUs (AMD EPYC).", "Our DFT code, r²SCAN single point (12 atoms, 4×4×4 k-mesh): 4 s on 4 vCPUs (AMD EPYC 9R45).", "Our DFT code, HSE06 single point with band energies (12 atoms, 45 k-points, bands at 6 k-points): 41 s on 16 vCPUs (AMD EPYC).", "Our DFT code, r²SCAN single point with band energies (12 atoms, 192 k-points, bands at 4 k-points): 10 s on 4 vCPUs (AMD EPYC).", "Our DFT code, r²SCAN DFPT Γ-point phonons, permittivity and Born charges with their ground state (12 atoms, 4×4×4 k-mesh, further k-points of its own for the field's response): 31 s on 4 vCPUs (AMD EPYC 9R45).", "pydefect, finite-size charge corrections, 66 runs: 1 to 4 s each on 4 vCPUs, summing to 2.4 min.", "Its runs, timed or not, include those on the perfect crystal, and the semilocal search for the defect's structures."]}}